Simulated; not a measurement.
{"formula": "ZnCr2Te4", "space_group": "Fd-3m", "property": "magnetic moments under pressure", "method": {"name": "r²SCAN+rVV10, from cells of slightly less and more volume with the shape and atoms relaxed, at 0 K", "program": "dft", "known_error": "In our tests of r²SCAN on three strongly magnetic metals, the net moment's fall with pressure was within 12% of the measured one in two of them, but three times too small in YFe₂, and in 29 crystals whose d ln m/d ln V was 1 or more, another meta-GGA found no magnetic order in half, and typically differed by a factor of two in the rest."}, "notes": ["The values leave out spin–orbit coupling.", "The remaining notes are on the crystal's structure and ground state.", "r²SCAN+rVV10 can give a metal moments that are too large, or that the real one lacks, and can choose the wrong order."], "caution": "The crystal's structure or ground state is in some doubt; see the notes after the results.", "values": {"log_moment_slope_with_log_volume": 0.58, "hydrostatic_bulk_modulus_GPa": 60.8}, "structure": {"origin_choice": 2, "cell": {"a": 11.343}, "sites": [["Zn", "8a", 0.125, 0.125, 0.125], ["Cr", "16d", 0.5, 0.5, 0.5], ["Te", "32e", 0.2592, 0.2592, 0.2592]], "relaxed_in": "r²SCAN+rVV10", "starting_structure": "a calculated one, made by putting other elements into a structure from the Materials Project or the Crystallography Open Database and relaxing it with the learned potential PET-OMat"}, "ground_state": {"method": "r²SCAN+rVV10", "program": "dft", "energy_above_hull_meV_per_atom": 0, "magnetic_order": "ferromagnetic"}, "notes_on_the_results": {"notes": ["With 2% less and more volume (steps of 0.02 in ln V), and the shape and atoms relaxed, in the same magnetic order, the pressure changes by +1.27 and −1.16 GPa, which is a bulk modulus of 60.8 GPa.", "The integral of the spin density's size, which is 1.10 μB per atom, changes by −1.15% when squeezed and by +1.17% when stretched, so d ln m/d ln V is 0.58. The net moment doesn't change.", "The remaining notes are on the crystal's structure and ground state.", "The ground state's bands, in r²SCAN+rVV10, touch or overlap only slightly, and that functional can close a real gap.", "Spin–orbit coupling takes the ground state's density of states at the Fermi level from 0.02 to 0.11 per eV per atom."]}, "run_times": {"this_property": ["r²SCAN+rVV10 relaxation in a fixed cell, 3 runs (14 atoms, 6×6×6 k-mesh, spin-polarised): from 16 s (1 step) to 29 s (3 steps) on 16 vCPUs (AMD EPYC), summing to 69 s."]}}